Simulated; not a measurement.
{"formula": "Mg2MnTi2S6", "space_group": "C2/m", "property": "magnetic ground state among collinear orders", "method": {"name": "r²SCAN", "program": "dft", "known_error": "On metals of V to Ni other than oxides and halides in our tests, it told rightly whether a magnet has a net moment or is an antiferromagnet in 82 of 96, made strong magnets' net moments 14% too large on average, and gave moments to 13 of 22 that have no magnetic order. Its competing phases and elements may have used any of our builds. Put on one zero, their energies agreed within 0.13 meV per atom in nine of ten, but about one magnetic run in fifty ended in another state."}, "notes": ["The moments are spins alone, and a site's is that within a sphere whose radius is about 0.4 of its atom's shortest bond.", "A label such as S1 counts that element's sites, in the structure's order.", "Plain r²SCAN's moments in the antiferromagnetic metals that we tested were about right where the measured ones are large, but 1 to 2 μB too high where those are about 2 μB or less. Plain r²SCAN also gives moments, small or large, to many metals that have no magnetic order.", "Without a U, r²SCAN can turn an insulating sulfide or selenide with moments into a metal, as r²SCAN did GaV₄S₈ in our tests, though most such metals had no gap in HSE06 either."], "caution": "Some of these results are doubtful; see the notes after them.", "values": {"magnetic_order": "antiferromagnetic", "kind_of_order_is_decided_in_this_method": false, "net_moment_μB_per_formula_unit": 0.0, "site_moments_μB": {"Mn": [4.24, -4.24], "Ti": [0.69, -0.69], "S1": [0.04, -0.04], "S2": [0.04, -0.04]}, "list_of_orders": [{"order": "the ground state's order (spins opposed in none of the Ti–Ti pairs at 3.36 Å, all of the Mn–Ti pairs at 3.53 Å, none of the Ti–Ti pairs at 3.72 Å and all of the Mn–Mn pairs at 6.33 Å)", "energy_meV_per_magnetic_atom": -38}, {"order": "Mn opposed to Ti (spins opposed in none of the Ti–Ti pairs at 3.36 Å, all of the Mn–Ti pairs at 3.53 Å, none of the Ti–Ti pairs at 3.72 Å and none of the Mn–Mn pairs at 6.33 Å)", "energy_meV_per_magnetic_atom": -38}, {"order": "spins opposed in none of the Ti–Ti pairs at 3.36 Å, all of the Mn–Ti pairs at 3.53 Å, all of the Ti–Ti pairs at 3.72 Å and all of the Mn–Mn pairs at 6.33 Å", "energy_meV_per_magnetic_atom": -15.4}, {"order": "spins opposed in all of the Ti–Ti pairs at 3.36 Å, half of the Mn–Ti pairs at 3.53 Å, half of the Ti–Ti pairs at 3.72 Å and none of the Mn–Mn pairs at 6.33 Å", "energy_meV_per_magnetic_atom": -0.6}, {"order": "parallel spins", "energy_meV_per_magnetic_atom": 0}]}, "structure": {"cell": {"a": 6.144, "b": 10.766, "c": 6.338, "beta": 108.13}, "sites": [["Mg", "4g", 0, 0.1684, 0], ["Mn", "2c", 0, 0, 0.5], ["Ti", "4h", 0, 0.3446, 0.5], ["S", "4i", 0.2551, 0, 0.2542], ["S", "8j", 0.2429, 0.1749, 0.7361]], "relaxed_in": "r²SCAN", "starting_structure": "a calculated one from the Alexandria database"}, "ground_state": {"method": "r²SCAN", "program": "dft", "energy_above_hull_meV_per_atom": 78}, "notes_on_the_results": {"notes": ["By their coarse meshes of k-points, the list's energies can be several meV off.", "The magnetic order is undecided, since the lowest states are too close to rank with confidence. One of them has a net moment of 3.0 μB per formula unit, and the values are for another. Spins are parallel out to 3.35 Å, and opposed in all of the Mn–Ti pairs at 3.50 Å and in none of the Ti–Ti pairs at 3.69 Å.", "This is the lowest state found from 12 collinear starts. The list's distances and energies, per Mn or Ti atom, are from rougher runs with fewer k-points, on the structure relaxed from parallel spins. With the two compared states relaxed and with the full k-points, this state lies 43 meV per Mn or Ti atom below parallel spins. The list leaves out further states, from −11.0 up."]}}